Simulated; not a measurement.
{"formula": "Ge", "space_group": "Fd-3m", "property": "the band gap in LAK, TASK, mTASK or HLE17, semilocal stand-ins for a hybrid", "method": {"name": "a meta-GGA made for gaps, starting from the crystal as relaxed in r²SCAN", "program": "VASP 6.6.1", "settings": {"functional": "mTASK"}, "run_in": "mTASK", "in_general": "Each meta-GGA is self-consistent on the ground state's structure and magnetic order, without spin–orbit coupling. In our tests against measured gaps, mean errors for s–p semiconductors and wide-gap insulators were: TASK +0.1 and −0.5 eV, mTASK +0.4 and +0.5, LAK −0.2 and −2.4, HLE17 −0.3 and −1.7, and r²SCAN −0.6 and −2.5. All were low for oxides with empty d shells, and TASK averaged −0.7 in oxides and fluorides. VASP gives the levels, and our own scripts find the band edges. Any check in GPAW calls Libxc through a wrapper of our own for LAK and HLE17, and makes some of its PAW files afresh."}, "values": {"band_gap_in_mTASK_in_eV": 0.82, "excess_of_the_least_direct_gap_over_the_band_gap_in_mTASK_in_eV": 0}, "structure": {"origin_choice": 2, "cell": {"a": 5.673}, "sites": [["Ge", "8a", 0.125, 0.125, 0.125]], "relaxed_in": "r²SCAN", "starting_structure": "a measured one from the Crystallography Open Database"}, "notes_on_the_results": {"notes": ["Band gap in mTASK, by VASP, on the structure that r²SCAN gave: 0.82 eV, direct, at Γ.", "Band gap in r²SCAN itself, by our DFT code in the ground state: 0.37 eV, direct, at Γ."]}, "run_times": {"this_calculation": ["VASP, mTASK ground state and band-edge search (2 atoms, 7×7×7 k-mesh): 28 s on 16 vCPUs (AMD EPYC)."]}}